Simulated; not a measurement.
{"formula": "KEu2MoO6", "space_group": "C2/m", "property": "plasma frequency and Fermi velocity", "method": {"name": "r²SCAN", "program": "The DFT code and BoltzTraP2 26.3.1", "known_error": "In our tests on 28 metals, its plasma frequencies missed the measured ones by 13% in the median and were mostly too high, most of all in the magnets Fe and FeSn, at 1.7 and 2.6 times the measured."}, "notes": ["BoltzTraP2 interpolated the bands from 518 irreducible k-points. The sums over the Fermi surface are at 300 K, without spin–orbit coupling. The plasma frequency is Drude's, unscreened. All electrons are taken to have one mean free path λ, which isn't calculated. Correlations that make electrons heavier are left out.", "r²SCAN puts europium's filled 4f states too high, so the real crystal may be a semiconductor, with no Fermi surface.", "These are the figures of the magnetic order that is given, and can change much with that order.", "The remaining notes are on the crystal's structure and ground state.", "r²SCAN can make the volume of a compound of divalent Eu 5% too small. It also binds trivalent Eu too weakly, by about 0.6 eV for each Eu atom beyond its usual error, in our test against measurement.", "r²SCAN can choose the wrong magnetic order in a metal."], "caution": "The crystal's structure or ground state is in some doubt; see the notes after the results.", "values": {"plasma_frequency_eV": 0.32, "rms_fermi_velocity_1e5_m_per_s": 0.22, "resistivity_times_mean_free_path_1e-16_ohm_m2": 123, "lowest_plasma_frequency_eV": 0.24, "highest_plasma_frequency_eV": 0.4, "resistivity_times_mean_free_path_along_best_axis_1e-16_ohm_m2": 84.4, "resistivity_times_mean_free_path_along_worst_axis_1e-16_ohm_m2": 207, "spin_polarisation_of_current_percent": 100}, "structure": {"cell": {"a": 12.564, "b": 5.68, "c": 8.733, "beta": 106.15}, "sites": [["K", "4i", 0.1161, 0, 0.4768], ["Eu", "4i", 0.1273, 0, 0.9333], ["Eu", "4i", 0.4113, 0, 0.8006], ["Mo", "4i", 0.3428, 0, 0.2959], ["O", "4g", 0, 0.2501, 0], ["O", "4i", 0.3251, 0, 0.491], ["O", "8j", 0.0499, 0.2733, 0.7019], ["O", "8j", 0.2412, 0.2257, 0.174]], "relaxed_in": "r²SCAN", "starting_structure": "a guess, made by putting other elements into another crystal's structure, and relaxing or resizing it with learned potentials"}, "ground_state": {"method": "r²SCAN", "program": "dft", "energy_above_hull_meV_per_atom": 0, "magnetic_order": "ferromagnetic", "kind_of_order_is_decided_in_this_method": false}, "notes_on_the_results": {"notes": ["The plasma frequency is 0.40 eV along b, 0.31 at 3° from the normal to the bc plane and 0.24 at 3° from c, with a root mean square of 0.32.", "The resistivity times λ is 84.4 × 10⁻¹⁶ Ω m² along b, 128 at 2° from the normal to the bc plane and 207 at 2° from c, with a harmonic mean of 123.", "The mean plasma frequency is 0.32 eV for the majority spin and 0.00 eV for the minority spin, which add in squares. In these sums the two spins have 1.22 and 0.00 states per eV and atom. With one relaxation time, the current's spin polarisation is 100%, in favour of the majority spin.", "The remaining notes are on the crystal's structure and ground state.", "Its Eu has a moment of about 6 μB, which marks it as trivalent, or nearly so. The real trivalent ion has no moment in its ground state, since its orbital moment, which is left out here, cancels its spin. r²SCAN also puts its one empty majority-spin 4f level at or just above the Fermi level, which closes any real gap or makes it far too narrow.", "The magnetic order is undecided, since the lowest states are too close to rank with confidence.", "r²SCAN puts europium's filled 4f states too high, which often closes a gap, and then makes its magnetic order unreliable. In that functional the crystal's electrons nearly fill whole bands, so the real one may well be a semiconductor."]}, "run_times": {"this_property": ["r²SCAN single point with band energies, 6 runs (20 atoms, 288 k-points, spin-polarised): from 45 s (bands at 259 k-points) to 98 s (bands at 85 k-points) on 16 vCPUs, summing to 7.0 min.", "BoltzTraP2, band interpolation and Boltzmann transport, 3 runs (20 atoms, 11 bands): from 4 s (85 irreducible k-points) to 5 s (518 irreducible k-points) on 4 vCPUs (AMD EPYC), summing to 13 s.", "Together these used 1.9 vCPU-hours."]}}